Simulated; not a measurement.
{"step": "CH3CH(C)NCHCNC(CH2)CH2* + O* → CH3CH(C)NCHCNC(CH)CH2* + OH*", "face": "Ni(111)", "about": "Part of a network of reactions for the thermal atomic layer deposition of Ni on itself. The slab was cut from the crystal at rev-vdW-DF2's lattice (a = 3.497 Å), and is 6.1 Å thick, with its lowest 50% of atoms held. It's a magnet in rev-vdW-DF2, with up to 0.7 μB on an atom, and the learned potentials that proposed its structures take no spin. In rev-vdW-DF2's tests of this slab with Cl, CO and an adatom, a finer k-mesh than the energies' moved an energy of adsorption by up to 0.01 eV (0.8%), a wider cell (where the site was the same) by 0.007 eV (0.4%), and more held layers by 0.01 eV (0.6%), where the percentages are of those energies' mean size. r²SCAN+rVV10 makes the clean slab a stronger magnet than rev-vdW-DF2 does (0.81 μB an atom against 0.65), and can stand apart on it: counted from CH₄ and H₂, it puts a C atom 0.48 eV higher, against at most 0.13 on the pure metals without spin.", "method": "Plane-wave PAW DFT in our DFT code. rev-vdW-DF2 made the structures and vibrations, from starts that learned potentials proposed, and r²SCAN+rVV10, optB88-vdW and RPBE are single points on those structures. optB88-vdW is close kin to rev-vdW-DF2, so their agreement shows little, and RPBE has no dispersion, so it binds large fragments too weakly. A star marks what is adsorbed. Each fragment is alone in its cell on a clean face, where a film that grows is crowded and rough. Energies are electronic, with no zero-point energy unless they say so. The slab is Ni100, with its lowest 50 atoms held, in a cell of 1.32 nm² by 22.5 Å, with a dipole correction. Its k-mesh is 2×2 shifted for structures and 2×2 shifted for energies, which are extrapolated from a Gaussian smearing of 0.2 eV. Each energy had a search for lower electronic states. rev-vdW-DF2's also tested for a magnet, and the other methods have spin only where it found one. Wavenumbers are with the slab held still, so by the reduced mass the stretch of a bond to one of its atoms is too low, by up to about half where that atom is much the lighter. Reactants and products are each at their lowest found, and apart, from runs that aren't among those timed here. Atoms count as bonded within 1.22 times the sum of their covalent radii plus 0.1 Å, and hollows of different stacking aren't told apart.", "search": "The learned potential PET-MAD began 18 scans and 40 guesses with the bonds half made, and refined the lowest, which it also tried at 24 other places. Another learned potential climbed from 32 copies of the lowest tops. DFT tried 2 of the lowest paths, and a lower one may exist. Moves between sites and conformers are taken to be faster than the step. One calculator jumped between all these structures, which is the likely cause of any warning on its trajectory's energy.", "known_errors": ["Against 15 barriers of small molecules on Ru, Rh, Ir and NiAl, derived from measurements (three are those of functionals that match molecular beams, one of them RPBE), the mean absolute error was 0.41 eV (46% of the mean size) in rev-vdW-DF2, 0.50 (55%) in r²SCAN+rVV10, 0.35 (39%) in optB88-vdW and 0.16 (18%) in RPBE. On average rev-vdW-DF2 put the 7 from the gas 0.56 eV (77%) too low, the 5 splittings on the surface 0.29 eV (31%) too low and the 3 recombinations 0.28 eV (22%) too high. In rev-vdW-DF2, 29 differences between them of over 0.2 eV (0.87 on average) were 58% off, and 86% had the right sign. So rev-vdW-DF2 missed our pass mark (0.2 eV and 25%, with differences under 50% off and 85% right in sign). RPBE met it. Trends between faces are barely tested. No measured case had a halogen, a precursor or a large ligand, or was on Mo or a silicide.", "A random 162 steps were searched again on PET-MAD alone, about three times as hard and from another seed. In rev-vdW-DF2 its top was over 0.1 eV lower (about 14% of a typical barrier) in 24, and that much higher in 11. Only 10 of the lower ones were converged saddles that lead to the products, and those were at most 0.5 eV lower.", "As a test of the program alone, VASP made r²SCAN+rVV10 single points on the same structures for 1099 steps of smaller fragments without spin. Its barriers differed from our DFT code's by a mean 0.004 eV (0.6% of their mean size), and by at most 0.03."], "outcome": "The top is a saddle that was converged on DFT's forces, with a negative curvature along its mode. DFT relaxations from its two sides gave the structures before and after it. Those could stop at 0.05 eV/Å, so either may be a shelf and no true minimum.", "top_above_the_reactants_eV": {"rev-vdW-DF2": 1.68, "r²SCAN+rVV10": 1.52, "optB88-vdW": 1.81, "RPBE": 1.82, "range": "0.30 eV, 18% of their mean size (0.29 eV without RPBE)"}, "reaction_energy_eV": {"rev-vdW-DF2": 0.65, "r²SCAN+rVV10": 0.55, "optB88-vdW": 0.76, "RPBE": 0.79, "range": "0.24 eV, 35% of their mean size (0.21 eV without RPBE)", "signs": "agree"}, "rates": {"about": "By transition-state theory, at kT/h over the highest in free energy of the top and the two sides, with no tunnelling, diffusion or count of equivalent paths. Where two fragments meet, a constant is per site, and is to be multiplied by both coverages. The adsorbate's atoms vibrate harmonically on a rigid slab, with imaginary modes and those under 50 cm⁻¹ raised to that, which understates the entropy of what is loosely bound.", "°C": [200, 300, 400], "forward": {"rev-vdW-DF2_zero_point_change_to_the_top_eV": -0.19, "rev-vdW-DF2_prefactor_over_the_top_at_300_°C_per_s": "9.5e+12", "log10_rate_constant_per_s": {"rev-vdW-DF2": [-3.0, -0.1, 1.9], "r²SCAN+rVV10": [-1.3, 1.3, 3.1], "optB88-vdW": [-4.3, -1.3, 0.9], "RPBE": [-4.5, -1.4, 0.8], "range": [3.2, 2.7, 2.3], "range_without_RPBE": [3.0, 2.6, 2.2]}}, "backward": {"rev-vdW-DF2_zero_point_change_to_the_top_eV": -0.11, "rev-vdW-DF2_prefactor_over_the_top_at_300_°C_per_s": "5.7e+12", "log10_rate_constant_per_s": {"rev-vdW-DF2": [2.9, 4.7, 5.9], "r²SCAN+rVV10": [3.6, 5.2, 6.3], "optB88-vdW": [2.8, 4.5, 5.8], "RPBE": [3.0, 4.7, 5.9], "range": [0.8, 0.7, 0.5], "range_without_RPBE": [0.8, 0.7, 0.5]}}}, "in_rev-vdW-DF2": {"apart": {"CH3CH(C)NCHCNC(CH2)CH2*": "C to 3 Ni (×2); N to 1 Ni (×2); C to 1 Ni (×4)", "O*": "O to 3 Ni", "CH3CH(C)NCHCNC(CH)CH2*": "C to 3 Ni (×3); N to 1 Ni (×2); C to 1 Ni (×3)", "OH*": "O to 3 Ni"}, "along_the_path": {"before": {"eV_against_the_top_on_the_structures_mesh": -1.33, "parting_C14–H16_Å": 1.09, "forming_H16–O20_Å": 2.26, "bonded": "C to 3 Ni (×2); N to 1 Ni (×2); C to 1 Ni (×3); C to 2 Ni; O to 3 Ni"}, "top": {"eV_against_the_top_on_the_structures_mesh": 0.0, "parting_C14–H16_Å": 1.54, "forming_H16–O20_Å": 1.2, "bonded": "C to 3 Ni (×2); N to 1 Ni (×2); C to 1 Ni (×3); C to 2 Ni; O to 3 Ni"}, "after": {"eV_against_the_top_on_the_structures_mesh": -0.59, "parting_C14–H16_Å": 2.89, "forming_H16–O20_Å": 0.98, "bonded": "C to 3 Ni (×3); N to 1 Ni (×2); C to 1 Ni (×3); O to 2 Ni"}}, "at_the_top": {"bonds_to_the_slab_Å": {"C1–Ni(s)": [1.83, 1.83, 1.88], "N8–Ni(s)": [1.92], "C9–Ni(s)": [2.2], "C11–Ni(s)": [1.88, 2.06, 2.29], "N12–Ni(s)": [1.96], "C13–Ni(s)": [1.99], "C14–Ni(s)": [1.98, 2.21], "C17–Ni(s)": [2.15], "O20–Ni(s)": [1.88, 1.9, 2.15]}, "own_bonds_Å": {"C1–C2": 1.52, "C2–C4": 1.53, "C2–N8": 1.49, "N8–C9": 1.34, "C9–C11": 1.45, "C11–N12": 1.38, "N12–C13": 1.4, "C13–C14": 1.45, "C13–C17": 1.46, "H16–O20": 1.2}, "bader_charge_e": -2.05, "bader_charges_e": {"C1": -0.45, "C2": 0.33, "C4": 0.03, "N8": -1.0, "C9": 0.44, "C11": 0.14, "N12": -1.01, "C13": 0.31, "C14": -0.38, "C17": -0.19, "O20": -0.97}, "work_function_eV": {"clean": 5.34, "with_it": 4.59}, "d_band_centre_of_the_bonded_atoms_when_clean_eV": -1.46, "moment_of_the_cell_μB": {"clean": 64.57, "with_it": 60.76}, "largest_move_of_a_slab_atom_Å": 0.22, "wavenumbers_cm-1": "1499i 92 120 139 163 201 223 234 248 271 309 333 342 351 362 380 420 447 455 473 544 550 563 597 608 629 688 690 807 828 872 881 915 957 1011 1023 1035 1058 1074 1131 1172 1204 1227 1246 1256 1289 1338 1344 1361 1390 1426 1429 2891 2932 2940 2986 2989 3014 3019 3068", "structure_Å": "C1 0.00 0.00 1.18; C2 -0.84 -0.22 2.43; H3 -0.95 0.74 2.98; C4 -0.27 -1.29 3.36; H5 -0.20 -2.25 2.83; H6 -0.92 -1.41 4.24; H7 0.73 -0.99 3.69; N8 -2.16 -0.64 1.88; C9 -3.26 0.07 2.15; H10 -3.26 0.81 2.97; C11 -4.49 -0.27 1.47; N12 -5.74 0.17 1.87; C13 -6.80 -0.74 1.92; C14 -8.14 -0.24 1.70; H15 -8.95 -0.80 2.22; H16 -8.28 1.29 1.78; C17 -6.58 -2.18 1.99; H18 -5.59 -2.53 2.31; H19 -7.41 -2.76 2.41; O20 -8.37 2.42 1.38; Ni(s) -0.97 0.90 -0.09; Ni(s) 0.31 -1.38 0.01; Ni(s) 1.40 0.79 0.20; Ni(s) -2.14 -1.37 0.12; Ni(s) -3.44 0.83 0.09; Ni(s) -5.88 0.85 0.05; Ni(s) -4.58 -1.40 -0.03; Ni(s) -7.18 -1.40 0.08; Ni(s) -8.45 0.75 0.01; Ni(s) -7.12 3.00 0.10; Ni(s) -9.68 2.96 0.11"}}, "notes": ["Whatever has over nine atoms other than H is in a wider cell than the rest. Each energy is taken against its own cell's clean slab."], "doubts": ["Some of these results are doubtful; see the notes after them."], "notes_on_the_results": {"doubts": ["The top changes the cell's moment by -3.8 μB in rev-vdW-DF2, but by -1.3 in r²SCAN+rVV10, so their magnetic states may differ."]}, "run_times": ["a search for a fragment's poses with the learned potential PET-MAD (119 atoms): 1,455 s on 16 vCPUs (AMD EPYC).", "a search for a step's saddles with the learned potential PET-MAD (120 atoms): 3,010 s on 16 vCPUs (AMD EPYC).", "rev-vdW-DF2 search for a saddle and its ends in our DFT code, with the learned potential PET-MAD choosing the steps (120 atoms): 3,875 s on 16 vCPUs (Intel Xeon).", "rev-vdW-DF2 relaxation of a slab in our DFT code (100 atoms): 535 s on 16 vCPUs (Intel Xeon).", "rev-vdW-DF2 single point on a slab in our DFT code, with a search for lower electronic states, 3 runs (100 to 120 atoms): 277 to 406 s each on 16 vCPUs (AMD EPYC, Intel Xeon).", "r²SCAN+rVV10 single point on a slab in our DFT code, with a search for lower electronic states, 2 runs (100 to 120 atoms): 543 to 564 s each on 16 vCPUs (AMD EPYC).", "optB88-vdW single point on a slab in our DFT code, with a search for lower electronic states, 2 runs (100 to 120 atoms): 272 to 347 s each on 16 vCPUs (AMD EPYC, Intel Xeon).", "RPBE single point on a slab in our DFT code, with a search for lower electronic states, 2 runs (100 to 120 atoms): 229 to 313 s each on 16 vCPUs (AMD EPYC).", "searches for saddles and their ends with a learned potential, and not DFT (120 atoms): 22 s on one shared H100.", "rev-vdW-DF2 force constants of an adsorbate by finite differences in our DFT code, 4 runs (120 atoms): 1,515 to 3,763 s each on 16 vCPUs (AMD EPYC, Intel Xeon)."]}